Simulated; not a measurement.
{"formula": "Bi14MoO24", "space_group": "P1", "property": "electric field gradients and quadrupole couplings", "method": {"name": "r²SCAN", "program": "dft", "known_error": "In our tests on 74 crystals, 83 quadrupole couplings of various elements lay typically 10% from the measured ones, and within 25% four times in five, though small ones can be far off."}, "notes": ["The gradients are for atoms at rest. Vzz is the tensor's principal value of largest size. A coupling is the size of eQVzz/h, for the isotope's tabulated quadrupole moment Q (Stone, IAEA, INDC(NDS)-0833, 2021, and for Bi arXiv:2503.19488). A site's number counts its element's sites in the structure's order. The gradients are calculated with harder PAW data than usual, which can change the gradients at elements other than Bi by about a tenth.", "Spin–orbit coupling is left out, which can move the gradients at and beside Bi. In our tests it moved some heavy elements' by next to nothing, and Bi's in Bi₂Se₃ by over half.", "The remaining notes are on the crystal's structure and ground state.", "With spin–orbit coupling a gap in r²SCAN is usually too narrow, so it needn't be nearer the real one than the gap without."], "caution": "Some of these results are doubtful; see the notes after them.", "structure": {"cell": {"a": 8.767, "b": 8.793, "c": 10.585, "alpha": 65.77, "beta": 65.8, "gamma": 89.85}, "sites": [["Bi", "1a", 0, 0, 0], ["Bi", "1a", 0.0249, 0.4947, 0.6617], ["Bi", "1a", 0.1157, 0.9342, 0.3539], ["Bi", "1a", 0.1979, 0.4081, 0.9973], ["Bi", "1a", 0.25, 0.8349, 0.6611], ["Bi", "1a", 0.3368, 0.339, 0.3229], ["Bi", "1a", 0.4061, 0.8055, 0.0034], ["Bi", "1a", 0.5345, 0.7504, 0.318], ["Bi", "1a", 0.5992, 0.2128, -0.0007], ["Bi", "1a", 0.6788, 0.7156, 0.6681], ["Bi", "1a", 0.745, 0.1459, 0.3212], ["Bi", "1a", 0.8145, 0.6225, 0.9784], ["Bi", "1a", 0.9042, 0.0591, 0.6675], ["Bi", "1a", 0.942, 0.5545, 0.3175], ["Mo", "1a", 0.4839, 0.3031, 0.6315], ["O", "1a", 0.0099, 0.8743, 0.8229], ["O", "1a", 0.0727, 0.5807, 0.816], ["O", "1a", 0.0896, 0.399, 0.4183], ["O", "1a", 0.1386, 0.7688, 0.1698], ["O", "1a", 0.1646, 0.0316, 0.5088], ["O", "1a", 0.226, 0.7328, 0.5081], ["O", "1a", 0.2713, 0.209, 0.6973], ["O", "1a", 0.2882, 0.2733, 0.1709], ["O", "1a", 0.3545, 0.6484, 0.9067], ["O", "1a", 0.4717, 0.9462, 0.1619], ["O", "1a", 0.4674, 0.6065, 0.1565], ["O", "1a", 0.4873, 0.4663, 0.6887], ["O", "1a", 0.581, 0.3951, 0.4268], ["O", "1a", 0.5886, 0.9032, 0.4164], ["O", "1a", 0.5984, 0.1497, 0.7002], ["O", "1a", 0.645, 0.2733, 0.1527], ["O", "1a", 0.711, 0.8171, 0.8247], ["O", "1a", 0.769, 0.516, 0.8177], ["O", "1a", 0.7994, 0.7841, 0.1472], ["O", "1a", 0.8468, 0.1549, 0.9057], ["O", "1a", 0.8663, 0.9766, 0.5079], ["O", "1a", 0.9229, 0.6742, 0.5084], ["O", "1a", 0.9603, 0.0917, 0.1755], ["O", "1a", 0.9832, 0.4619, 0.1449]], "relaxed_in": "r²SCAN", "starting_structure": "a calculated one from the Materials Project"}, "values": {"sites": {"Bi1": {"Vzz_1e21_V_per_m2": -45.5, "asymmetry": 0.3, "Vzz_axis": "at 37° to its shortest bond (to O)", "isotope": "209Bi", "quadrupole_coupling_size_MHz": 464, "highest_NQR_line_MHz": 76.8}, "Bi2": {"Vzz_1e21_V_per_m2": -33.6, "asymmetry": 0.08, "Vzz_axis": "at 55° to its shortest bond (to O)", "isotope": "209Bi", "quadrupole_coupling_size_MHz": 343, "highest_NQR_line_MHz": 57.1}, "Bi3": {"Vzz_1e21_V_per_m2": -26.0, "asymmetry": 0.1, "Vzz_axis": "at 37° to its shortest bond (to O)", "isotope": "209Bi", "quadrupole_coupling_size_MHz": 266, "highest_NQR_line_MHz": 44.2}, "Bi4": {"Vzz_1e21_V_per_m2": -51.8, "asymmetry": 0.28, "Vzz_axis": "at 42° to its shortest bond (to O)", "isotope": "209Bi", "quadrupole_coupling_size_MHz": 528, "highest_NQR_line_MHz": 87.5}, "Bi5": {"Vzz_1e21_V_per_m2": -39.8, "asymmetry": 0.08, "Vzz_axis": "at 56° to its shortest bond (to O)", "isotope": "209Bi", "quadrupole_coupling_size_MHz": 406, "highest_NQR_line_MHz": 67.7}, "Bi6": {"Vzz_1e21_V_per_m2": -44.2, "asymmetry": 0.45, "Vzz_axis": "at 36° to its shortest bond (to O)", "isotope": "209Bi", "quadrupole_coupling_size_MHz": 451, "highest_NQR_line_MHz": 73.9}, "Bi7": {"Vzz_1e21_V_per_m2": -53.2, "asymmetry": 0.19, "Vzz_axis": "at 27° to its shortest bond (to O)", "isotope": "209Bi", "quadrupole_coupling_size_MHz": 543, "highest_NQR_line_MHz": 90.2}, "Bi8": {"Vzz_1e21_V_per_m2": -45.2, "asymmetry": 0.3, "Vzz_axis": "at 32° to its shortest bond (to O)", "isotope": "209Bi", "quadrupole_coupling_size_MHz": 462, "highest_NQR_line_MHz": 76.4}, "Bi9": {"Vzz_1e21_V_per_m2": -56.2, "asymmetry": 0.27, "Vzz_axis": "at 34° to its shortest bond (to O)", "isotope": "209Bi", "quadrupole_coupling_size_MHz": 573, "highest_NQR_line_MHz": 95.0}, "Bi10": {"Vzz_1e21_V_per_m2": -30.0, "asymmetry": 0.18, "Vzz_axis": "at 36° to its shortest bond (to O)", "isotope": "209Bi", "quadrupole_coupling_size_MHz": 306, "highest_NQR_line_MHz": 50.8}, "Bi11": {"Vzz_1e21_V_per_m2": -47.4, "asymmetry": 0.48, "Vzz_axis": "at 37° to its shortest bond (to O)", "isotope": "209Bi", "quadrupole_coupling_size_MHz": 483, "highest_NQR_line_MHz": 79.1}, "Bi12": {"Vzz_1e21_V_per_m2": -23.9, "asymmetry": 0.2, "Vzz_axis": "at 37° to its shortest bond (to O)", "isotope": "209Bi", "quadrupole_coupling_size_MHz": 244, "highest_NQR_line_MHz": 40.5}, "Bi13": {"Vzz_1e21_V_per_m2": -34.7, "asymmetry": 0.29, "Vzz_axis": "along b", "isotope": "209Bi", "quadrupole_coupling_size_MHz": 354, "highest_NQR_line_MHz": 58.6}, "Bi14": {"Vzz_1e21_V_per_m2": -49.0, "asymmetry": 0.35, "Vzz_axis": "at 34° to its shortest bond (to O)", "isotope": "209Bi", "quadrupole_coupling_size_MHz": 500, "highest_NQR_line_MHz": 82.5}, "Mo": {"Vzz_1e21_V_per_m2": 3.04, "asymmetry": 0.48, "isotope": "95Mo", "quadrupole_coupling_size_MHz": 1.62, "highest_NQR_line_MHz": 0.466}, "O1": {"Vzz_1e21_V_per_m2": -2.62, "asymmetry": 0.08, "isotope": "17O", "quadrupole_coupling_size_MHz": 1.62, "highest_NQR_line_MHz": 0.485}, "O2": {"Vzz_1e21_V_per_m2": -2.9, "asymmetry": 0.76, "isotope": "17O", "quadrupole_coupling_size_MHz": 1.8, "highest_NQR_line_MHz": 0.495}, "O3": {"Vzz_1e21_V_per_m2": 6.55, "asymmetry": 0.66, "isotope": "17O", "quadrupole_coupling_size_MHz": 4.05, "highest_NQR_line_MHz": 1.13}, "O4": {"Vzz_1e21_V_per_m2": 6.77, "asymmetry": 0.62, "isotope": "17O", "quadrupole_coupling_size_MHz": 4.19, "highest_NQR_line_MHz": 1.18}, "O5": {"Vzz_1e21_V_per_m2": -2.87, "asymmetry": 0.53, "isotope": "17O", "quadrupole_coupling_size_MHz": 1.78, "highest_NQR_line_MHz": 0.509}, "O6": {"Vzz_1e21_V_per_m2": -3.13, "asymmetry": 0.84, "isotope": "17O", "quadrupole_coupling_size_MHz": 1.94, "highest_NQR_line_MHz": 0.525}, "O7": {"Vzz_1e21_V_per_m2": 0.82, "asymmetry": 0.68, "isotope": "17O", "quadrupole_coupling_size_MHz": 0.507, "highest_NQR_line_MHz": 0.141}, "O8": {"Vzz_1e21_V_per_m2": 6.46, "asymmetry": 0.65, "isotope": "17O", "quadrupole_coupling_size_MHz": 4.0, "highest_NQR_line_MHz": 1.12}, "O9": {"Vzz_1e21_V_per_m2": 7.45, "asymmetry": 0.52, "isotope": "17O", "quadrupole_coupling_size_MHz": 4.61, "highest_NQR_line_MHz": 1.32}, "O10": {"Vzz_1e21_V_per_m2": 6.6, "asymmetry": 0.64, "isotope": "17O", "quadrupole_coupling_size_MHz": 4.09, "highest_NQR_line_MHz": 1.15}, "O11": {"Vzz_1e21_V_per_m2": 7.33, "asymmetry": 0.57, "isotope": "17O", "quadrupole_coupling_size_MHz": 4.54, "highest_NQR_line_MHz": 1.29}, "O12": {"Vzz_1e21_V_per_m2": 1.66, "asymmetry": 0.67, "isotope": "17O", "quadrupole_coupling_size_MHz": 1.03, "highest_NQR_line_MHz": 0.287}, "O13": {"Vzz_1e21_V_per_m2": 1.22, "asymmetry": 0.45, "isotope": "17O", "quadrupole_coupling_size_MHz": 0.755, "highest_NQR_line_MHz": 0.218}, "O14": {"Vzz_1e21_V_per_m2": 6.7, "asymmetry": 0.63, "isotope": "17O", "quadrupole_coupling_size_MHz": 4.15, "highest_NQR_line_MHz": 1.17}, "O15": {"Vzz_1e21_V_per_m2": 1.56, "asymmetry": 0.51, "isotope": "17O", "quadrupole_coupling_size_MHz": 0.963, "highest_NQR_line_MHz": 0.276}, "O16": {"Vzz_1e21_V_per_m2": 7.7, "asymmetry": 0.53, "isotope": "17O", "quadrupole_coupling_size_MHz": 4.76, "highest_NQR_line_MHz": 1.36}, "O17": {"Vzz_1e21_V_per_m2": -2.79, "asymmetry": 0.39, "isotope": "17O", "quadrupole_coupling_size_MHz": 1.73, "highest_NQR_line_MHz": 0.504}, "O18": {"Vzz_1e21_V_per_m2": -3.07, "asymmetry": 0.89, "isotope": "17O", "quadrupole_coupling_size_MHz": 1.9, "highest_NQR_line_MHz": 0.512}, "O19": {"Vzz_1e21_V_per_m2": 6.24, "asymmetry": 0.76, "isotope": "17O", "quadrupole_coupling_size_MHz": 3.86, "highest_NQR_line_MHz": 1.06}, "O20": {"Vzz_1e21_V_per_m2": 7.54, "asymmetry": 0.52, "isotope": "17O", "quadrupole_coupling_size_MHz": 4.66, "highest_NQR_line_MHz": 1.33}, "O21": {"Vzz_1e21_V_per_m2": -2.87, "asymmetry": 0.73, "isotope": "17O", "quadrupole_coupling_size_MHz": 1.78, "highest_NQR_line_MHz": 0.492}, "O22": {"Vzz_1e21_V_per_m2": -3.17, "asymmetry": 0.47, "isotope": "17O", "quadrupole_coupling_size_MHz": 1.96, "highest_NQR_line_MHz": 0.565}, "O23": {"Vzz_1e21_V_per_m2": 6.37, "asymmetry": 0.7, "isotope": "17O", "quadrupole_coupling_size_MHz": 3.94, "highest_NQR_line_MHz": 1.1}, "O24": {"Vzz_1e21_V_per_m2": 7.16, "asymmetry": 0.62, "isotope": "17O", "quadrupole_coupling_size_MHz": 4.43, "highest_NQR_line_MHz": 1.25}}}, "ground_state": {"method": "r²SCAN", "program": "dft", "energy_above_hull_meV_per_atom": 0, "magnetic_order": "none"}, "notes_on_the_results": {"notes": ["By Löwdin's projections, Bi4's p orbital along the axis of Vzz holds 0.71 electrons, and the two across it 0.53 each on average; Bi7's p orbital along the axis of Vzz holds 0.69 electrons, and the two across it 0.53 each on average; Bi9's p orbital along the axis of Vzz holds 0.71 electrons, and the two across it 0.53 each on average. These counts move charge from anions to cations, so they compare only between sites with like neighbours, and to about 0.03 electron. In our tests an imbalance of under 0.2 electron followed the gradient poorly.", "Where the asymmetry is near 1, Vzz's sign and axis say little.", "The remaining notes are on the crystal's structure and ground state.", "The ground state's band edges weren't searched for again with spin–orbit coupling, so its gap with that may be too wide.", "Without spin–orbit coupling, a wide gap in r²SCAN of an oxide of Bi is typically within about 10% of the measured edge of absorption."]}, "run_times": {"this_property": ["r²SCAN single point with electric field gradients (39 atoms, 72 k-points, 800 eV cutoff): 3.2 min on 16 vCPUs (AMD EPYC).", "r²SCAN single point (39 atoms, 72 k-points): 81 s on 16 vCPUs (AMD EPYC).", "Together these used 73 vCPU-minutes."]}}